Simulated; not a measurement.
{"formula": "V4Mo3Ir", "space_group": "P4/mmm", "property": "relaxed structure and formation energy", "method": {"name": "r²SCAN", "program": "dft", "known_error": "On alloys and other crystals with few anions or none in our tests, it missed measured formation enthalpies by 0.05 eV per atom and volumes by 1.5% on average. Its competing phases and elements may have used any of our builds. Put on one zero, their energies agreed within 0.13 meV per atom in nine of ten, but about one magnetic run in fifty ended in another state."}, "notes": ["A learned potential took the relaxation's first steps, and DFT finished it. No distortion of lower symmetry was looked for, except any that an order of spins or orbitals brings, so the crystal may be unstable against one.", "The values with spin–orbit coupling rest on a further run, with no atom moved. All the others leave it out.", "The hull is built from a list of measured and predicted phases of these elements, in the same method. Most of those were relaxed by a learned potential and then loosely by DFT, which in a few left the potential's cell as it was.", "In our tests the cohesive energies of 22 transition metals missed by 0.4 eV per atom on average, and a compound carries its elements' errors in proportion.", "The states at the Fermi level are averaged over about 0.1 eV.", "A label such as Mo1 counts that element's sites, in the structure's order.", "The formation energy is relative to bcc V, bcc Mo and fcc Ir.", "Our list of phases has no other structure of this formula, so none was compared."], "structure": {"cell": {"a": 4.3, "c": 6.096}, "sites": [["V", "4i", 0, 0.5, 0.2484], ["Mo", "1a", 0, 0, 0], ["Mo", "1b", 0, 0, 0.5], ["Mo", "1c", 0.5, 0.5, 0], ["Ir", "1d", 0.5, 0.5, 0.5]], "relaxed_in": "r²SCAN", "before_relaxation": {"source": "a calculated one from the Alexandria database", "space_group": "P4/mmm", "cell": {"a": 4.329, "c": 6.122}, "sites": [["V", "4i", 0, 0.5, 0.2477], ["Mo", "1a", 0, 0, 0], ["Mo", "1b", 0, 0, 0.5], ["Mo", "1c", 0.5, 0.5, 0], ["Ir", "1d", 0.5, 0.5, 0.5]]}}, "values": {"formation_energy_eV_per_atom": -0.316, "energy_above_hull_meV_per_atom": 18, "cohesive_energy_eV_per_atom": 5.65, "band_gap_eV": 0.0, "states_at_fermi_level_per_eV_per_atom": 0.56, "unenhanced_sommerfeld_coefficient_mJ_per_K2_per_mol_of_atoms": 1.32, "density_g_per_cm3": 10.07, "volume_Å3_per_atom": 14.09, "magnetic_order": "none", "formation_energy_with_spin_orbit_eV_per_atom": -0.319, "band_gap_with_spin_orbit_eV": 0.0, "states_at_fermi_level_with_spin_orbit_per_eV_per_atom": 0.56, "dimensions_of_bonding": 3, "is_polar": false, "nearest_neighbours_Å": {"V–Mo": 2.63, "V–Ir": 2.64}, "neighbours": {"V": "6 Mo (4 at 2.63 and 2 at 2.64 Å), 2 Ir at 2.64 Å and 6 V (1 at 3.03, 4 at 3.04 and 1 at 3.07 Å)", "Mo1": "8 V at 2.63 Å and 6 Mo (4 at 3.04 and 2 at 3.05 Å)", "Mo2": "8 V at 2.64 Å, 4 Ir at 3.04 Å and 2 Mo at 3.05 Å", "Mo3": "8 V at 2.63 Å, 4 Mo at 3.04 Å and 2 Ir at 3.05 Å", "Ir": "8 V at 2.64 Å and 6 Mo (4 at 3.04 and 2 at 3.05 Å)"}, "lowest_mixture_of_other_formulas": [{"formula": "V3Ir", "space_group": "Pm-3n", "share_of_atoms": 0.5, "formation_energy_eV_per_atom": -0.563, "structure_is_from": "the Materials Project"}, {"formula": "V2Mo7", "space_group": "P-3m1", "share_of_atoms": 0.375, "formation_energy_eV_per_atom": -0.098, "structure_is_by_analogy": true}, {"formula": "VMo2", "space_group": "I4/mmm", "share_of_atoms": 0.125, "formation_energy_eV_per_atom": -0.131, "structure_is_from": "Alexandria"}], "energy_above_that_mixture_meV_per_atom": 18}, "notes_on_the_results": {"notes": ["No lower state came from starting with parallel or opposed spins."]}, "run_times": {"relaxation_and_ground_state": ["The learned potential PET-OMat, first guess at the structure, which DFT may not use (8 atoms): 11 s on 4 vCPUs (AMD EPYC).", "r²SCAN single point, 10 runs: from 6 s (8 atoms, 256 k-points, light settings) to 26 s (16 atoms, 128 k-points, spin-polarised, light settings) on 4 vCPUs (AMD EPYC), summing to 2.4 min.", "r²SCAN relaxation (8 atoms, 360 k-points, 5 steps): 17 s on 4 vCPUs (AMD EPYC).", "r²SCAN single point with band energies (8 atoms, 392 k-points, bands at 193 k-points): 18 s on 4 vCPUs (AMD EPYC).", "r²SCAN single point with density of states (8 atoms, 245 k-points, 1,960-point k-mesh for the density of states): 14 s on 4 vCPUs (AMD EPYC).", "r²SCAN+SOC single point with density of states (8 atoms, 245 k-points, 1,960-point k-mesh for the density of states): 18 s on 16 vCPUs (AMD EPYC).", "Together these used 18 vCPU-minutes."]}}